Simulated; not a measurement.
{"film": "amorphous In–Zn oxide (In:Zn = 2:1)", "defect": "one added H", "method": "Plane-wave PAW DFT in VASP 6.6.1, with the potentials In_d, Ga_d_GW, Zn, O and H, at 450 eV, in a periodic amorphous cell of about 72 metal atoms, made self-consistent at the one k-point (¼, ¼, ¼). Each run begins with a rough one in PBEsol, which in a charged cell gives a BRMIX warning, as it starts from neutral atoms. Every run is a single point at a structure that r²SCAN relaxed in our DFT code, in a cell that a learned potential had quenched. A defect's structure is a minimum from a search about one site. It needn't be the lowest there, nor its charge the stable one. The cell has one defect for about 100 O, and a uniform background cancels any charge. Its O are matched to the perfect film's by the least movement, which also names any vacant site, and a distance from the defect is from the nearest of that site and its H. r²SCAN and LAK are meta-GGAs, and HSE06 is a screened hybrid. A shift is a core electron's binding energy, as XPS sees it, less its element's mean in the perfect cell. An initial-state shift has no hole, and is that of the depth of r²SCAN's 1s level, for the metals too. A shift with the hole comes from the cost in total energy of taking an electron from one atom's O 1s, In 3d, Ga 2p or Zn 2p shell and out of the cell, while the valence electrons relax, without spin, and the atoms and the other core electrons are held. That cost less the 1s level's depth is set against its mean over eight O, or two atoms of that metal, drawn at random from the perfect cell, and the difference is added to the initial-state shift. A defect's cell is aligned with the perfect one on the levels of the half of the atoms that lie furthest from the defect. The atoms described are any hydroxyl's O, the nearest metal to any H on metal and, where electrons are trapped, the nearby metal or pair of metals whose spheres gain most s electrons in r²SCAN. Beside an H, those must also match the metals that hold the electrons in our DFT code. If that leaves no O or no metal, the most changed one is added, which is that within 4 Å whose 1s level the defect moves most, up or down. In, Ga and Zn count as bonded to O within 2.65, 2.35 and 2.5 Å, and to H within 2.45, 2.2 and 2.25, and H to O within 1.3.", "film's_making": "The film is modelled by 8 cubic, periodic and stoichiometric cells of 168 atoms, with no surface and no hydrogen of their own. A learned potential cooled each from a melt, at 30 K/ps from 1,900 to 700 K, at no pressure. Most compositions were cooled more slowly, but those like this one then tend to crystallise. r²SCAN relaxed the cells to zero pressure, though a cube keeps a shear stress of about 1 GPa, and aged them: it put a vacancy (neutral, and +2) or a proton at each O, or a hydride beside each metal atom, relaxed, undid that and relaxed again, and kept any form that was over 0.04 eV lower with no O–O or metal–metal bond. A wider search can still find lower ones. A sputtered or ALD film isn't made so, and its structure may differ.", "known_errors": "An initial-state shift can have the wrong sign beside a defect: in our first 450 or so defects, r²SCAN's hole added 0.4 to 1.0 eV at a hydroxyl, and took 0.3 to 1.0 eV from a metal with trapped electrons, 0.2 ± 0.1 from a hydride's metal and 0.1 ± 0.2 from an O beside a vacancy. Beside a charged defect that was alone, with no free carriers, the shifts would be roughly 0.2 eV higher for each positive charge and lower for each negative one, which can be 100% of them, and that isn't added. The few drawn atoms leave the zero of the shifts with a hole unsure by about 0.04 eV, or 8% of a shift of 0.5 eV. In five defects' cells, a cutoff of 600 eV or four k-points moved r²SCAN's shifts by at most 0.01 eV, or 2% of their mean size. Between gases, such shifts were within about 5% of those of PySCF with all electrons, though each metal had only two or three gases. No larger cell was tried, and no second code has repeated a film.", "lab_check": "Against hydroxyls' measured O 1s shifts in eight crystalline hydroxides and oxyhydroxides, r²SCAN's were 14% (0.16 eV) off on average, mostly too small, which passes our bar of 25%. LAK's and HSE06's were 12% off. In amorphous InGaZnO₄, ZnGa₂O₄ and ZnAl₂O₄, seven separations of O 1s from a metal's line, less the same in that metal's own oxide, were 92% (0.23 eV) off in r²SCAN, which misses that bar, though the sources themselves scatter by 0.1 to 0.3 eV. The shifts of metal–metal bonds in GaSe and InSe had the right sign and were 33% too small, but are too few for a test. No shift at a vacancy or a hydride was checked.", "series": "XPS shifts: added H atoms in amorphous In–Zn oxide (In:Zn = 2:1)", "cell": {"name": "cell 7, site 115", "atoms_with_no_defect": "In48 Zn24 O96", "side_Å": 13.01, "film's_density_g/cm³": 6.48}, "charge": "−1", "hydrogen_is": "H on metal", "atoms_within_4_Å_of_the_defect_or_described_below,_by_their_numbers_in_this_cell,_xyz_in_Å": "H 168: 0.00 0.00 0.00; Zn 58: 1.33 0.97 -0.24; In 45: -0.86 -0.37 1.81; Zn 63: 0.13 -2.44 -0.18; O 115: 0.14 2.58 -0.38; O 80: 1.15 -1.32 1.95; O 107: -1.53 -2.12 0.88; O 73: -2.32 1.10 1.02; O 89: 1.49 -1.98 -1.33; O 125: -0.46 0.38 -2.92; O 138: 0.07 1.29 2.75; In 36: -2.79 0.86 -1.04; O 105: 2.66 0.47 -1.63; O 112: 2.73 1.39 1.16; In 30: -0.79 2.85 1.44; In 21: 1.42 -0.64 -2.94; O 100: -2.85 -0.94 -1.92; In 10: 2.14 0.24 2.94; In 9: -2.86 -2.58 -0.65; O 147: -1.13 -3.46 -1.56", "about_this_form": ["This form came from a search for H on metal, which usually isn't the lowest at this charge: in r²SCAN a hydroxyl beside a metal–metal bond is often lower.", "The film doesn't go back once this defect is undone, so its changes include a lasting rearrangement."], "atoms": [{"line": "O 1s of atom 80", "is": "the most changed O within 4 Å", "neighbours_(and_how_many_O_each_metal_has)": "In at 2.09 Å (6 O), In at 2.14 Å (5 O), In at 2.22 Å (5 O)", "from_the_defect_Å": 2.62, "in_the_perfect_film": "Zn at 2.04 Å (4 O), In at 2.14 Å (5 O), Zn at 2.16 Å (5 O), In at 2.24 Å (6 O)", "moved_from_there_Å": 1.09, "initial-state_shift_in_r²SCAN_eV": -0.64, "of_which_the_change_from_the_perfect_film_eV": -0.55, "shift_with_the_hole_eV": {"r²SCAN": -0.71, "LAK": -0.73, "HSE06": -0.75}}, {"line": "Zn 2p of atom 58", "is": "the nearest metal to an H on metal", "neighbours": "O at 1.99, 2.00 and 2.02 Å; H at 1.67 Å; nearest metal Zn at 3.02 Å", "from_the_defect_Å": 1.67, "in_the_perfect_film": "O at 1.97, 1.98, 2.03 and 2.04 Å; nearest metal Zn at 3.03 Å", "moved_from_there_Å": 0.17, "initial-state_shift_in_r²SCAN_eV": 0.34, "of_which_the_change_from_the_perfect_film_eV": 0.36, "shift_with_the_hole_eV": {"r²SCAN": 0.02, "LAK": 0.0, "HSE06": -0.02}}], "other_atoms_within_4_Å": {"columns": "the atom (and its neighbours), its distance from the defect in Å, its initial-state shift in r²SCAN, and the change in that from the perfect film, in eV", "rows": ["In 45 (5 O and 1 H, was 5 O) 2.04 -0.42 -0.15", "Zn 63 (4 O, was 5 O) 2.45 -0.09 0.17", "O 115 (In2Zn) 2.61 -0.28 -0.17", "O 107 (In2Zn2) 2.76 0.08 -0.06", "O 73 (In4) 2.76 0.48 -0.21", "O 89 (In2Zn) 2.82 -0.65 0.04", "O 125 (In3) 2.98 -0.14 -0.09", "O 138 (In3Zn) 3.04 -0.21 -0.10", "In 36 (4 O) 3.10 0.36 0.02", "O 105 (In2Zn2) 3.15 -0.30 -0.06", "O 112 (In2Zn2) 3.27 0.14 0.14", "In 30 (6 O) 3.29 0.12 -0.09", "In 21 (5 O) 3.33 -0.27 -0.02", "O 100 (In3) 3.56 -0.06 0.04", "In 10 (6 O) 3.64 -0.29 -0.24", "In 9 (5 O) 3.90 -0.47 0.10", "O 147 (In3Zn) 3.96 -0.45 0.24"]}, "initial-state_shifts_in_r²SCAN_of_the_cell's_96_O": {"mean_change_from_the_perfect_film_of_the_11_within_4_Å_eV": -0.07, "greatest_eV": {"here": 0.85, "at_the_same_sites_in_the_perfect_film": 0.89}, "number_over_+0.8_eV": {"here": 1, "at_the_same_sites_in_the_perfect_film": 1}}, "rough_addition_to_the_shifts_beside_the_defect_if_it_were_alone,_with_no_background_or_free_carriers,_as_a_point_charge_in_the_film's_calculated_static_permittivity_eV": -0.18, "mean_seconds_for_one_hole_on_16_vCPUs,_with_the_last_two_starting_from_r²SCAN's_orbitals": {"the start in PBEsol": 258, "r²SCAN": 487, "LAK": 622, "HSE06": 2387}, "run_times": ["r²SCAN ground state, with core levels and field gradients, in VASP, 2 runs (168 to 169 atoms): 639 to 662 s each on 16 vCPUs (AMD EPYC).", "single points with a core hole in r²SCAN, then LAK, then HSE06, in VASP, 2 runs (169 atoms): 3,280 to 4,234 s each on 16 vCPUs (AMD EPYC, Intel Xeon).", "LAK ground state, with core levels and field gradients, in VASP (169 atoms): 664 s on 16 vCPUs (Intel Xeon).", "HSE06 ground state, with core levels and field gradients, in VASP (169 atoms): 2,703 s on 16 vCPUs (AMD EPYC)."]}